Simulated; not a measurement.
{"material": "R-3m Sb(01-15) on I4/mcm Co₂B(110)", "family": "joints between two conductors", "design": {"substrate": "Co2B", "film": "Sb", "fit": 1}, "method": "One abrupt interface between two stoichiometric slabs in vacuum, at 0 K, with the film strained to the substrate. Indices are on the axes of each space group's standard setting. Each crystal was relaxed beforehand in r²SCAN+rVV10 in VASP. The learned potential PET-MAD ranked its faces and endings, and with D3 chose the arrangement, and but for magnetic metals and some other magnets set the film's thinning and inner displacements and each slab's far face, which DFT holds as they are. r²SCAN+rVV10 in our DFT code (PAW, 480 eV, dipole correction) relaxed up to 6 Å on each side of the interface, and the same atoms of each slab alone, for up to three pairs of endings. The values are those of the pair with the highest work of separation less the cost of its two cuts, which is the potential's less what the bare slabs gain in DFT.", "check_against_measurements": {"summary": "The works were compared with published values for 30 pairs. The 6 pairs of solid elements, whose values rest on estimated surface energies, were 0.27 J/m² off (root mean square), but the 24 of a metal on a carbide, nitride or boride, mostly measured as liquid drops and then raised by 28% (the median by which the solid metals' calculated surface energies exceed their liquids' measured surface tensions), were 1.3 J/m² too high on average, and their differences hardly beat predicting none (1.15 against 1.26 J/m²). The work functions of 41 faces, nearly all of elements, were 0.31 eV off, and 0.11 eV too low on average. Works between other compounds, and the distance, are unchecked. About a fifth of the library was added after this comparison: most of its magnets, ordered alloys and semimetals, every crystal of over 24 atoms, and those with Pr, Nd or a noble gas.", "properties": {"work of separation": {"bar": "missed, with an error in a change of 1.18 J/m², against a bar of 0.45 and 1.44 for predicting no change", "least_change_taken_as_resolved": "1.45 J/m²"}, "contact potential": {"bar": "missed, with an error in a change of 0.41 eV, against a bar of 0.30 and 0.82 for predicting no change", "least_change_taken_as_resolved": "0.45 eV"}}}, "warnings": ["Nothing tests how far the two crystals would react in time, or whether this interface could be grown. Other faces, endings or oxygen contents can give very different values."], "caution": "Some of these results are doubtful; see the notes after them.", "substrate": {"formula": "Co2B", "space_group": "I4/mcm", "lattice_lengths_A": [4.914, 4.914, 4.244], "face": "(110)", "cells_in_the_ending": 1, "outer_planes_before_relaxing": "Co₂, Co at 1.2 Å, B₂ at 1.7 Å, Co at 2.3 Å", "on_the_relaxed_bare_face": "each element's outermost atom lies at a depth of 0.0 Å for Co and 1.7 Å for B", "bare_work_function_eV": 4.82}, "film": {"formula": "Sb", "space_group": "R-3m", "lattice_lengths_A": [4.33, 4.33, 11.337], "face": "(01-15)", "cells_in_the_ending": 1, "outer_planes_before_relaxing": "Sb, Sb at 0.7 Å, Sb at 1.9 Å, Sb at 2.6 Å", "note": "The lattice lengths are the unstrained crystal's, and the bare levels the strained film's.", "bare_work_function_eV": 4.19}, "fit": "2 cells of Sb(01-15) on 4 of Co₂B(110), with [2-1-10] along [001], in 59.0 Å² and 120 atoms; the film is strained by −2.0% and −4.9% in the plane and +1.8% along its normal", "values": {"work_of_separation_J_per_m2": 3.1, "shortest_distance_across_A": 2.55, "contact_potential_eV": -0.63}, "standard_errors": {}, "definitions": {"work_of_separation_J_per_m2": "The energy to part the interface into two relaxed slabs, with the film still strained.", "shortest_distance_across_A": "The shortest distance between an atom of the substrate and one of the film.", "contact_potential_eV": "The film's work function less the substrate's, on the bare faces that join."}, "search": ["the learned potential PET-MAD, with D3's dispersion, relaxed 32 placings of 2 pairs of endings, and has a work of separation of 3.35 J/m² for this one", "Co₂B ends, before relaxing and in one cell of its face, in Co₂, Co at 1.2 Å, B₂ at 1.7 Å, Co at 2.3 Å", "Sb ends, before relaxing and in one cell of its face, in Sb, Sb at 0.7 Å, Sb at 1.9 Å, Sb at 2.6 Å", "the potential has no spin, and was given Ni in place of Co", "in the search, ferromagnetic Co₂B kept its bulk's structure throughout"], "other_endings": [], "bonding": "shortest distance across 2.55 Å (Sb–Co, the film's atom first); contacts within 1.17 times their covalent radii and 0.7 Å of both atoms' shortest: Sb–Co 47.5 per nm² at 2.55–2.82 Å", "structure": {"cell_A": [[2.212, 3.622, 0.0], [-11.862, 7.243, 0.0], [0.0, 0.0, 38.4]], "symbols": "Co B B Co Co Co Co B B Co Co Co Co B B Co Co Co Co B B Co Co Co Co B B Co Co Co Co B B Co Co Co Co B B Co Co Co Co B B Co Co Co Co B B Co Co Co Co B B Co Co Co Co B B Co Co Co Co B B Co Co Co Co B B Co Co Co Co B B Co Co Co Co B B Co Co Co Co B B Co Co Co Sb Sb Sb Sb Sb Sb Sb Sb Sb Sb Sb Sb Sb Sb Sb Sb Sb Sb Sb Sb Sb Sb Sb Sb", "substrate_atoms": 96, "positions_from_the_learned_potential_A": [[-6.31, 6.34, 6.66], [-4.27, 6.34, 7.23], [-5.38, 4.53, 7.23], [-3.34, 4.53, 7.79], [-7.31, 6.95, 8.96], [-5.31, 5.73, 8.96], [-3.34, 4.53, 10.13], [-5.38, 4.53, 10.7], [-4.27, 6.34, 10.7], [-6.31, 6.34, 11.27], [-4.34, 5.14, 12.44], [-2.34, 3.92, 12.44], [-6.31, 6.34, 13.61], [-4.27, 6.34, 14.18], [-5.38, 4.53, 14.18], [-3.34, 4.53, 14.74], [-7.31, 6.95, 15.91], [-5.31, 5.73, 15.91], [-3.34, 4.53, 17.08], [-5.38, 4.53, 17.65], [-4.27, 6.34, 17.65], [-6.31, 6.34, 18.22], [-4.34, 5.14, 19.39], [-2.34, 3.92, 19.39], [-8.17, 9.96, 6.66], [-8.34, 6.34, 7.23], [-7.24, 8.15, 7.23], [-7.41, 4.53, 7.79], [-9.17, 10.57, 8.96], [-7.17, 9.35, 8.96], [-5.2, 8.15, 10.13], [-7.24, 8.15, 10.7], [-8.34, 6.34, 10.7], [-10.38, 6.34, 11.27], [-6.2, 8.76, 12.44], [-4.2, 7.54, 12.44], [-8.17, 9.96, 13.61], [-8.34, 6.34, 14.18], [-7.24, 8.15, 14.18], [-7.41, 4.53, 14.74], [-9.17, 10.57, 15.91], [-7.17, 9.35, 15.91], [-5.2, 8.15, 17.08], [-7.24, 8.15, 17.65], [-8.34, 6.34, 17.65], [-10.38, 6.34, 18.22], [-8.41, 5.14, 19.39], [-4.2, 7.54, 19.39], [-0.38, 2.72, 6.66], [1.66, 2.72, 7.23], [0.55, 0.91, 7.23], [-9.27, 8.15, 7.79], [-1.38, 3.33, 8.96], [0.62, 2.11, 8.96], [-9.27, 8.15, 10.13], [0.55, 0.91, 10.7], [1.66, 2.72, 10.7], [-0.38, 2.72, 11.27], [-10.27, 8.76, 12.44], [-8.27, 7.54, 12.44], [-0.38, 2.72, 13.61], [1.66, 2.72, 14.18], [0.55, 0.91, 14.18], [-9.27, 8.15, 14.74], [-1.38, 3.33, 15.91], [0.62, 2.11, 15.91], [-9.27, 8.15, 17.08], [0.55, 0.91, 17.65], [1.66, 2.72, 17.65], [-0.38, 2.72, 18.22], [-10.27, 8.76, 19.39], [-8.27, 7.54, 19.39], [-2.24, 6.34, 6.66], [-2.41, 2.72, 7.23], [-1.31, 4.53, 7.23], [-1.48, 0.91, 7.79], [-3.24, 6.95, 8.96], [-1.24, 5.73, 8.96], [0.73, 4.53, 10.13], [-1.31, 4.53, 10.7], [-2.41, 2.72, 10.7], [-4.45, 2.72, 11.27], [-0.27, 5.14, 12.44], [-0.48, 0.3, 12.44], [-2.24, 6.34, 13.61], [-2.41, 2.72, 14.18], [-1.31, 4.53, 14.18], [-1.48, 0.91, 14.74], [-3.24, 6.95, 15.91], [-1.24, 5.73, 15.91], [0.73, 4.53, 17.08], [-1.31, 4.53, 17.65], [-2.41, 2.72, 17.65], [-4.45, 2.72, 18.22], [-0.27, 5.14, 19.39], [-0.48, 0.3, 19.39], [-8.22, 6.31, 31.74], [-8.66, 9.07, 31.07], [-4.64, 6.61, 29.83], [-7.26, 5.72, 29.12], [-8.06, 8.69, 28.08], [-10.66, 7.79, 27.24], [-6.64, 5.34, 26.03], [-7.08, 8.07, 25.29], [-9.9, 7.32, 23.76], [-5.6, 4.74, 23.44], [-6.31, 6.37, 20.71], [-10.33, 6.38, 20.72], [-1.19, 4.5, 31.74], [-3.84, 3.64, 31.07], [0.19, 1.18, 29.83], [-0.23, 3.91, 29.12], [-3.24, 3.26, 28.08], [-3.63, 5.98, 27.24], [0.4, 3.53, 26.03], [-2.24, 2.68, 25.29], [-2.86, 5.52, 23.76], [1.41, 2.88, 23.43], [-0.41, 2.7, 20.71], [-2.25, 6.28, 20.71]], "relaxed_positions_A": [[-6.31, 6.34, 6.66], [-4.27, 6.34, 7.23], [-5.38, 4.53, 7.23], [-3.34, 4.53, 7.79], [-7.31, 6.95, 8.96], [-5.31, 5.73, 8.96], [-3.34, 4.53, 10.13], [-5.38, 4.53, 10.7], [-4.27, 6.34, 10.7], [-6.31, 6.34, 11.27], [-4.34, 5.14, 12.44], [-2.34, 3.92, 12.44], [-6.31, 6.34, 13.61], [-4.27, 6.34, 14.18], [-5.38, 4.53, 14.18], [-3.34, 4.53, 14.74], [-7.31, 6.95, 15.91], [-5.31, 5.73, 15.91], [-3.35, 4.52, 17.07], [-5.38, 4.53, 17.66], [-4.28, 6.34, 17.67], [-6.31, 6.34, 18.18], [-4.34, 5.12, 19.36], [-2.38, 3.91, 19.34], [-8.17, 9.96, 6.66], [-8.34, 6.34, 7.23], [-7.24, 8.15, 7.23], [-7.41, 4.53, 7.79], [-9.17, 10.57, 8.96], [-7.17, 9.35, 8.96], [-5.2, 8.15, 10.13], [-7.24, 8.15, 10.7], [-8.34, 6.34, 10.7], [-10.38, 6.34, 11.27], [-6.2, 8.76, 12.44], [-4.2, 7.54, 12.44], [-8.17, 9.96, 13.61], [-8.34, 6.34, 14.18], [-7.24, 8.15, 14.18], [-7.41, 4.53, 14.74], [-9.17, 10.58, 15.91], [-7.16, 9.35, 15.91], [-5.2, 8.15, 17.07], [-7.23, 8.16, 17.66], [-8.34, 6.35, 17.66], [-10.37, 6.35, 18.17], [-8.39, 5.16, 19.36], [-4.21, 7.55, 19.37], [-0.38, 2.72, 6.66], [1.66, 2.72, 7.23], [0.55, 0.91, 7.23], [-9.27, 8.15, 7.79], [-1.38, 3.33, 8.96], [0.62, 2.11, 8.96], [-9.27, 8.15, 10.13], [0.55, 0.91, 10.7], [1.66, 2.72, 10.7], [-0.38, 2.72, 11.27], [-10.27, 8.76, 12.44], [-8.27, 7.54, 12.44], [-0.38, 2.72, 13.61], [1.66, 2.72, 14.18], [0.55, 0.91, 14.18], [-9.27, 8.15, 14.74], [-1.38, 3.32, 15.91], [0.62, 2.11, 15.91], [-9.27, 8.16, 17.07], [0.55, 0.91, 17.67], [1.66, 2.72, 17.66], [-0.38, 2.71, 18.18], [-10.26, 8.76, 19.36], [-8.28, 7.58, 19.34], [-2.24, 6.34, 6.66], [-2.41, 2.72, 7.23], [-1.31, 4.53, 7.23], [-1.48, 0.91, 7.79], [-3.24, 6.95, 8.96], [-1.24, 5.73, 8.96], [0.73, 4.53, 10.13], [-1.31, 4.53, 10.7], [-2.41, 2.72, 10.7], [-4.45, 2.72, 11.27], [-0.27, 5.14, 12.44], [-0.48, 0.3, 12.44], [-2.24, 6.34, 13.61], [-2.41, 2.72, 14.18], [-1.31, 4.53, 14.18], [-1.48, 0.91, 14.74], [-3.24, 6.95, 15.91], [-1.24, 5.72, 15.91], [0.73, 4.52, 17.07], [-1.32, 4.52, 17.66], [-2.42, 2.7, 17.66], [-4.46, 2.7, 18.17], [-0.28, 5.11, 19.36], [-0.49, 0.3, 19.37], [-8.22, 6.31, 31.82], [-8.66, 9.07, 31.15], [-4.63, 6.61, 29.92], [-7.26, 5.72, 29.21], [-8.06, 8.69, 28.16], [-10.66, 7.79, 27.32], [-6.63, 5.33, 26.07], [-7.08, 8.08, 25.38], [-9.87, 7.33, 23.75], [-5.6, 4.69, 23.46], [-6.31, 6.39, 20.73], [-10.34, 6.37, 20.72], [-1.18, 4.5, 31.82], [-3.83, 3.63, 31.15], [0.19, 1.17, 29.92], [-0.22, 3.91, 29.21], [-3.23, 3.26, 28.16], [-3.62, 5.98, 27.32], [0.41, 3.52, 26.06], [-2.24, 2.67, 25.38], [-2.85, 5.49, 23.75], [1.45, 2.9, 23.45], [-0.43, 2.69, 20.73], [-2.24, 6.29, 20.71]], "largest_force_eV_per_A": 0.055}, "notes_on_the_results": {"warnings": ["Sb has few states at its Fermi level, which its faces, strain or doping can therefore move, and it's calculated without spin–orbit coupling.", "The joined cell has rearranged, moving an atom of Sb in Sb by 1.8 Å, and another search could end elsewhere.", "The crystals have begun to react or mix, and the values include that. These atoms have lost at least half of their shortest bonds to their own crystal, and are bonded to the other: 2 Sb of Sb (from Sb to Co)."]}, "run_times": ["structure search with the learned potential PET-MAD and D3 (120 atoms): 278 s on 16 vCPUs (AMD EPYC).", "r²SCAN+rVV10 relaxation of a slab in our DFT code, 3 runs (24 to 120 atoms): 50 to 1,827 s each on 16 vCPUs (AMD EPYC).", "r²SCAN+rVV10 single point of a slab in our DFT code, 2 runs (96 to 120 atoms): 1,429 to 1,847 s each on 60 vCPUs (AMD EPYC, Intel Xeon).", "r²SCAN+rVV10 single point of a slab in our DFT code (24 atoms): 99 s on 16 vCPUs (AMD EPYC)."]}